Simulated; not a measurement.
{"formula": "Y3Sc3IrTe2", "space_group": "P-62m", "property": "electron–phonon coupling and superconductivity", "method": {"name": "An attempt at harmonic phonons and their coupling to the electrons by linear response in r²SCAN, without spin–orbit coupling", "program": "dft", "known_error": "In our tests, several metals that have been made had an imaginary phonon in PBEsol, and of the 48 that didn't, three had one in r²SCAN."}, "notes": ["The run wasn't on the structure given, but on the one to which it relaxes again in r²SCAN without moments."], "caution": "The crystal's structure or ground state is in some doubt; see the notes after the results.", "structure": {"cell": {"a": 7.971, "c": 4.021}, "sites": [["Y", "3f", 0.3898, 0, 0], ["Sc", "3g", 0.7705, 0, 0.5], ["Ir", "1a", 0, 0, 0], ["Te", "2d", "1/3", "2/3", 0.5]], "relaxed_in": "r²SCAN", "starting_structure": "a calculated one from the Open Quantum Materials Database"}, "values": {"electron_phonon_coupling_lambda": null, "superconducting_temperature_K": null}, "ground_state": {"method": "r²SCAN", "program": "dft", "energy_above_hull_meV_per_atom": 8, "magnetic_order": "ferromagnetic", "kind_of_order_is_decided_in_this_method": false}, "notes_on_the_results": {"notes": ["No value is given. The ground state has moments, which a run in PBEsol didn't keep, and this calculation is of the crystal without them.", "In r²SCAN it has an imaginary harmonic phonon, of 5.5i meV at q = (0.5, 0, 0) in the reciprocal axes of the cell that is given. The crystal may distort, or be held by its atoms' own motion, or the functional may be wrong. In that phonon, Ir has 63% of the atoms' mean square displacement, Sc 23% and Y 13%. That displacement is 100% in the plane of a and b. Of the mean square motion between Ir and its nearest neighbours (Sc), 13% is along the bonds and the rest across them.", "The remaining notes are on the crystal's structure and ground state.", "The magnetic order is undecided, since the lowest states are too close to rank with confidence. DFT often gives a metal weak moments that the real one lacks, so this one's may not be real."]}, "run_times": {"this_property": ["r²SCAN single point, 2 runs (9 atoms): 10 s (54 k-points) and 26 s (588 k-points) on 4 vCPUs (Intel Xeon).", "r²SCAN relaxation (9 atoms, 225 k-points, 4 steps): 23 s on 4 vCPUs (Intel Xeon).", "r²SCAN DFPT electron–phonon coupling with its ground state, Boltzmann resistivity and Eliashberg equations, stopped early after an imaginary phonon (9 atoms, 324 k-points, 12-point q-mesh): 4.4 min on 60 vCPUs (Intel Xeon).", "Together these used 4.4 vCPU-hours."]}}